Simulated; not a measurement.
{"formula": "Mg2TiO4", "space_group": "Fd-3m", "property": "Seebeck coefficient against doping and temperature", "of": {"carriers": "electrons"}, "method": {"name": "Boltzmann equation at a constant relaxation time, on r²SCAN's bands with spin–orbit coupling", "program": "The DFT code and BoltzTraP2 26.3.1", "known_error": "In our only tests with gaps over 1 eV in r²SCAN, on three oxides and TiCoSb, whose gaps reach 2.2 eV, it fell short of all 14 measured coefficients, typically by a third."}, "notes": ["BoltzTraP2 interpolated the bands from 63 k-points that symmetry leaves distinct, and misses further points near the edges by about 2 meV.", "Each mass is that of one parabolic band with as many electrons and the same conductivity or Seebeck coefficient.", "While one sign of carrier conducts, the coefficient depends on how the relaxation time changes with energy, and not on its length. The second set of values has scattering in proportion to the density of states, which in doped crystals missed measurements by more, nearly always falling short, and sometimes had the wrong sign.", "Doping only moves the Fermi level in the static crystal's bands, which is crude at 10²¹ per cm³. Phonon drag and polarons are left out, and whether the crystal can be so doped or so heated isn't calculated.", "The remaining notes are on the crystal's structure and ground state.", "In a wide-gap oxide of Ti, V, Nb, Ta, Mo or W, the gap in r²SCAN is typically 0 to 15% below the measured edge of absorption, by our tests."], "caution": "Some of these results are doubtful; see the notes after them.", "structure": {"origin_choice": 2, "cell": {"a": 8.378}, "sites": [["Mg", "16c", 0, 0, 0], ["Ti", "8b", 0.375, 0.375, 0.375], ["O", "32e", 0.2482, 0.2482, 0.2482]], "relaxed_in": "r²SCAN", "starting_structure": "a calculated one from the Open Quantum Materials Database"}, "values": {"net_doping_per_cm3": [1e+18, 1e+19, 1e+20, 1e+21], "seebeck_coefficient_microvolt_per_K": {"300 K": [-862, -663, -466, -273], "600 K": [-923, -725, -526, -328], "900 K": [-942, -744, -546, -347]}, "seebeck_coefficient_with_scattering_by_density_of_states_microvolt_per_K": {"300 K": [-742, -543, -346, -160], "600 K": [-877, -678, -480, -287], "900 K": [-928, -730, -532, -336]}, "conductivity_over_relaxation_time_1e18_per_ohm_m_s": {"300 K": [0.0028, 0.028, 0.28, 2.6], "600 K": [0.0017, 0.017, 0.17, 1.7], "900 K": [0.0014, 0.014, 0.14, 1.3]}, "fermi_level_above_the_conduction_band_bottom_eV": {"300 K": [-0.19, -0.13, -0.07, -0.01], "600 K": [-0.46, -0.34, -0.22, -0.1], "900 K": [-0.73, -0.55, -0.37, -0.19]}, "conductivity_mass_in_electron_masses": {"300 K": [10, 10, 10, 11], "600 K": [16, 16, 16, 17], "900 K": [21, 21, 21, 21]}, "seebeck_mass_in_electron_masses": {"300 K": [17, 17, 17, 18], "600 K": [14, 14, 14, 14], "900 K": [11, 11, 11, 11]}, "highest_power_factor_over_relaxation_time_1e10_W_per_m_K2_s": {"300 K": 20, "600 K": 18, "900 K": 16}, "doping_at_that_power_factor_per_cm3": {"300 K": 1e+21, "600 K": 1e+21, "900 K": 1e+21}, "seebeck_coefficient_at_that_power_factor_microvolt_per_K": {"300 K": -273, "600 K": -328, "900 K": -347}, "gap_of_these_bands_eV": 5.0}, "ground_state": {"method": "r²SCAN", "program": "dft", "energy_above_hull_meV_per_atom": 0, "magnetic_order": "none"}, "notes_on_the_results": {"notes": ["The electrons are so heavy that they may hop rather than move in bands, which the calculation assumes.", "The bands have a gap of 5.00 eV, against a gap of 5.00 eV without spin–orbit coupling.", "Within 0.3 eV of their bottom, the conduction bands have minima at Γ (one valley, shared by 2 bands), at a point near k = (0.43, 0, 0) (5 valleys, 0.04 eV higher) and at Γ (one valley, shared by 2 bands, 0.06 eV higher). Here k is in the reciprocal axes of the conventional cell. Valleys with a barrier of under 15 meV between them count as one.", "The highest power factor is sought among the dopings of 10¹⁷ to 10²¹ per cm³ that give the coefficient the carriers' own sign, and leave the Fermi level within 0.5 eV of the gap. At 300, 600 and 900 K it is still rising at one of those limits."]}, "run_times": {"this_property": ["r²SCAN+SOC single point with band energies, 2 runs (14 atoms, 4×4×4 k-mesh): 6 s (bands at 20 k-points) and 14 s (bands at 67 k-points) on 16 vCPUs (AMD EPYC).", "BoltzTraP2, band interpolation and Boltzmann transport (14 atoms, 19 bands, 63 irreducible k-points): 11 s on 4 vCPUs (AMD EPYC).", "BoltzTraP2, band interpolation and search for valleys (14 atoms, 19 bands, 63 irreducible k-points): 4 s on 4 vCPUs (AMD EPYC).", "Together these used 6.3 vCPU-minutes."]}}